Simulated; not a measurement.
{"formula": "YFe", "space_group": "Pnma", "property": "orbital make-up of the electronic states", "method": {"name": "r²SCAN, with Löwdin's projections of the states", "program": "our DFT code", "known_error": "In our tests on 61 crystals, our DFT code and VASP agreed within 0.05 eV on a centre and 1 point on a share nine times in ten, but another choice of orbitals often changes a share by 10 to 60% of itself, and typically moves a centre by 0.1 eV, or by 0.3 for an early metal's d and 0.7 for a metal's p."}, "notes": ["Our DFT code projects the states on free atoms' orbitals, made orthogonal by Löwdin's method, and our own script averages over energy, so counts and shares are approximate.", "A shell's centre is the mean energy of the middle 80% of its filled states, over all its element's atoms, and its marks are the means around their 10% and 90% points. Its count includes its share of the bonds, so a formally empty shell has one too.", "Energies are from the Fermi level, and states are counted down to −12 eV, or −17 for Y 4d. A shell may have gaps between its marks, so its centre is a mean and needn't be a level. Weight in a distant band can pull a mark far out, and the centre too.", "Densities of states are of both spins, and are converged to about 5%, except beside narrow peaks and in dips. Those at the Fermi level are averaged over about 0.1 eV, so beside a steep edge they take in its tail.", "The rest of the states lies in shells that aren't named, such as most elements' outer s, or in no orbital, as between the atoms. Most metals' empty p shells aren't projected on, so their neighbours' counts and shares take in part of that weight.", "The d shell of Y is wide enough to take in part of the neighbours' states, so its weight in the filled states and at the Fermi level can be too high.", "The remaining notes are on the crystal's structure and ground state.", "r²SCAN puts the magnetic metals Cr, Fe and Co too low in energy beside many of their compounds, so one that has been made can seem unstable, most of all where that element is among its competing phases.", "r²SCAN can give a metal moments that are too large, or that the real one lacks, and can choose the wrong order."], "caution": "The crystal's structure or ground state is in some doubt; see the notes after the results.", "values": {"filled_shells": {"Y 4d": {"electrons_per_atom": 2.1, "centre_eV": -1.55, "lower_mark_eV": -3.4, "upper_mark_eV": -0.3}, "Fe 3d": {"electrons_per_atom": 6.8, "centre_eV": -2.28, "lower_mark_eV": -3.6, "upper_mark_eV": -0.6}}, "states_at_the_fermi_level_per_eV_per_atom": 0.76, "mean_states_per_eV_per_atom_in_ranges_from_the_fermi_level": {"−1.5 to 0 eV": 1.19, "−0.3 to 0 eV": 0.83, "0 to 0.3 eV": 0.58, "0 to 1.5 eV": 1.12}, "shares_at_the_fermi_level_percent": {"Fe 3d": 48, "Y 4d": 38, "the rest": 14}, "states_at_the_fermi_level_per_eV_per_atom_of_its_element": {"Y 4d": 0.57, "Fe 3d": 0.73}}, "structure": {"cell": {"a": 7.75, "b": 3.888, "c": 5.865}, "sites": [["Y", "4c", 0.1794, 0.25, 0.1223], ["Fe", "4c", 0.0268, 0.25, 0.6102]], "relaxed_in": "r²SCAN", "starting_structure": "a calculated one from the Open Quantum Materials Database"}, "ground_state": {"method": "r²SCAN", "program": "our DFT code", "energy_above_hull_meV_per_atom": 124, "magnetic_order": "antiferromagnetic"}, "notes_on_the_results": {"notes": ["Within 1.5 eV of the Fermi level the density of states, per eV and atom and averaged over about 0.1 eV, is highest (1.68) at −1.00 eV. Within 1.5 eV of the Fermi level it is lowest (0.51) at +0.25 eV.", "The remaining notes are on the crystal's structure and ground state.", "In its magnetic order, a distortion shifts atoms by up to 0.09 Å, which is averaged out in the structure that is given."]}, "run_times": {"this_property": ["Our DFT code, r²SCAN single point with density of states (16 atoms, 144 k-points, 833-point k-mesh for the density of states, spin-polarised): 2.7 min on 16 vCPUs (Intel Xeon)."]}}